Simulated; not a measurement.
{"title": "HF splitting its H–F bond over Al and NH, with a second HF as the proton's relay, on AlN(10-10), with one NH₂ on each top Al and one H on each top N", "sort": "an etchant's dissociation", "process": "chemical etching, by neutral molecules or atoms in a vacuum, with no ions, light or solvent", "equation": "*Al + *NH + HF(g) + HF(g) → *Al–F + *NH–H + HF(g)", "notation": "A star marks an atom that is bound to the rest of the solid, a dot a dangling bond, and (g) one molecule or atom in the gas.", "surface": "AlN(10-10), with one NH₂ on each top Al and one H on each top N.", "molecules": ["HF, hydrogen fluoride"], "series": [{"series": "A molecule parts over two of the surface's atoms (the etchant: HF; the surface: AlN(10-10), with one NH₂ on each top Al and one H on each top N; the atoms to which its halves are drawn: Al and NH)", "what_changes": "the proton's relay", "here": "HF"}, {"series": "A molecule parts over two of the surface's atoms (the etchant: HF; the proton's relay: HF; the atoms to which its halves are drawn: a cation and NH)", "what_changes": "the surface and its site", "here": "AlN(10-10), with one NH₂ on each top Al and one H on each top N; Al and NH"}], "method": {"slab": "The slab was cut from the bulk crystal, with 4 bilayers and the same ending on its back. That and the lowest 2 bilayers are held. The best arrangements from annealing with the learned potential PET-MAD-S were at most 0.01 eV lower in DFT. For this record DFT relaxed all but the 72 held atoms of the slab's 144 (Al₄₈N₆₀H₃₆), in a periodic cell of 10.56 by 9.95 Å at 118° (0.93 nm²) that is 27.5 Å high. The cell's sides and the held atoms' places were set beforehand, with our DFT code, another plane-wave PAW code.", "dft": "Plane-wave PAW DFT in VASP 6.6.1, with a cutoff of 500 eV, the Γ point alone, Gaussian smearing of 0.01 eV and a dipole correction. Each gas is one molecule in a box, at the same cutoff. The PAW datasets are VASP's Al, F_GW_new, H_GW and N_GW_new, whose projectors are applied in real space on slabs. Structures were converged on r²SCAN+rVV10's own forces, to 0.03 eV/Å unless a doubt says otherwise, by our optimiser, in which a learned potential only chooses the next point. Each energy is then a single point from a fresh start, with its total moment held at a whole number. Where a closed shell on a slab had orbitals that polarise easily, or a narrow gap, a start with opposed moments was tried too, and a triplet if that won, if the gap was narrow or, in r²SCAN+rVV10, if one atom had filled and empty levels close together. A molecule with a small gap was tried at other total moments. Other methods began from r²SCAN+rVV10's moments, and on a slab kept an open shell's total. The lowest state is given, and that search can miss a lower one. The values in HSE06-D3(BJ), rev-vdW-DF2 and RPBE are such single points on r²SCAN+rVV10's structures, and not those methods' own minima or saddles. RPBE has no dispersion term, so can put a state that dispersion binds, as it does a large adsorbed molecule, far too high. Short launches in RPBE start each run, seed its spins, and print the charges of r²SCAN+rVV10's orbitals, which they then hold still. Their energies and forces, of which VASP can warn, aren't used. HSE06's exact exchange is on VASP's coarser grid (PRECFOCK = Fast), which by an estimate puts about 1% of such cases off by 0.02 to 0.05 eV, or over 10% of a small value.", "search": "Paths were searched with the potential PET-MAD (PET-MAD-S 1.6, learned from r²SCAN without spin), with D3(BJ) added. From 6 choices of reacting atoms it relaxed 336 poses with the bonds half made, tried to climb from 48 of them to saddles, and drove the bonds from 30 other starts, and found 27 paths, repeats included. The choices were of these sorts: over two bonded atoms; over two atoms that aren't bonded. 4 of the lowest paths were then tried in DFT. The record gives one that runs downhill from the gas if there is one, and otherwise the lowest, preferring those without side reactions. Each saddle has a negative curvature in DFT, and was followed down on both sides. A lower path, or another reaction altogether, may exist. Any barrier between the gas and the path's start wasn't searched for in DFT. Beside those counts, a second search from 40 new starts, with another learned potential, offered DFT no further path. The lowest product was also sought by a second search, from new starts.", "zero_point_terms": "They are harmonic, from the vibrations of 14 atoms at and around the reacting bonds, with all the others held. DFT's are from central differences of 0.03 Å, which soften the turning of an X–H, so that a free H₂'s or HF's reads up to about 200i cm⁻¹. "}, "known_errors": ["This sort of step hasn't been checked against measurements. Where 17 saddles from the same search were set against experiments, mostly for small molecules on silicon and metals, r²SCAN+rVV10's energy from the gas was off by 0.38 eV on average (70% of their mean size), and too low in 16. These checks, and any counts of repeated searches, are from calculations in our DFT code, another code. The quickest 26 of 28 steps that were searched afresh in both codes had the same sort of outcome, though in one a search found only a part of the path. Their r²SCAN+rVV10 barriers and other energies differed by a mean 0.018 eV (under 2%), and by at most 0.05 eV but for two reaction energies (0.13 and 0.28 eV), whose searches probably found different products. The other 2 weren't compared.", "In a random 44 steps with a whole barrier, a harder search from another seed moved that by a mean 0.04 eV (3%), and lowered no highest saddle by over 0.05 eV, but in two it found only a barrier 0.3 or 0.5 eV (5 or 48%) higher. Of eight with a partial or stray path, it lowered one by 1.05 eV (75% of those barriers' mean). Of 11 with no barrier, it gave a saddle in one. ", "Energies are electronic ones, extrapolated to no smearing, with no zero-point, thermal or entropy terms and no spin–orbit coupling. They hold for this slab and coverage, and the slab's size wasn't varied for this case."], "doubts": ["Some of these results are doubtful; see the notes after them."], "reacting_bonds": {"mechanism_searched": "The molecule's F goes to Al. Its H goes to NH. The proton goes by way of a second HF, which takes it and gives up one of its own.", "site_and_mechanism": "over two bonded atoms", "bonds_to_form": ["Al85–F145", "F147–H146", "N91–H148"], "bonds_to_break": ["F145–H146", "F147–H148"]}, "outcome": "One saddle was found on the path. The step's largest rise is from the path's start to the products apart.", "values": [{"quantity": "barrier, for a later part of the step, with further reactions", "definition": "The energy of the saddle less that of the path's start. It isn't that of the equation as written, since other bonds have changed too (in the saddle, N91–H115 parted or parting).", "eV": {"r²SCAN+rVV10": 0.56, "HSE06-D3(BJ)": 0.62, "rev-vdW-DF2": 0.6, "RPBE": 0.72}, "agreement": "The slab's 3 methods with dispersion span 0.06 eV, or 11% of r²SCAN+rVV10's value.", "zero_point_term_to_add_eV": {"r²SCAN+rVV10": 0.02}}, {"quantity": "saddle's energy from the gas, for a later part of the step, with further reactions", "definition": "The energy of the saddle less that of the reactants apart. It's negative where the saddle lies below the gas's level. It isn't that of the equation as written, since other bonds have changed too (in the saddle, N91–H115 parted or parting).", "eV": {"r²SCAN+rVV10": -1.66, "HSE06-D3(BJ)": -1.44, "rev-vdW-DF2": -1.5, "RPBE": -0.68}, "agreement": "The slab's 3 methods with dispersion agree on the sign, and span 0.22 eV, or 13% of r²SCAN+rVV10's value. RPBE, without dispersion, has the same sign as r²SCAN+rVV10.", "zero_point_term_to_add_eV": {"r²SCAN+rVV10": 0.2}}, {"quantity": "reverse barrier, for a part of the step, with further reactions", "definition": "The energy of the saddle less that of the path's end. It isn't that of the equation as written, since other bonds have changed too (in the saddle, N91–H115 parted or parting; in the path's end, N91–H115 parted).", "eV": {"r²SCAN+rVV10": 0.08, "HSE06-D3(BJ)": 0.05, "rev-vdW-DF2": 0.04, "RPBE": -0.01}, "agreement": "The slab's 3 methods with dispersion span 0.04 eV.", "zero_point_term_to_add_eV": {"r²SCAN+rVV10": -0.03}}, {"quantity": "largest rise, with further reactions", "definition": "Each method's own largest rise from one state to a later one, between the reactants and the products, among the states that it calculated. In r²SCAN+rVV10 it's from the path's start to the products apart. It isn't that of the equation as written, since other bonds have changed too (in the surface after the step, N91–H115 parted).", "eV": {"r²SCAN+rVV10": 1.44, "HSE06-D3(BJ)": 1.47, "rev-vdW-DF2": 1.46, "RPBE": 1.28}, "agreement": "The slab's 3 methods with dispersion span 0.03 eV, or 2% of r²SCAN+rVV10's value.", "zero_point_term_to_add_eV": {"r²SCAN+rVV10": -0.03}}, {"quantity": "reaction energy, with further reactions", "definition": "The energy of the products apart less that of the reactants apart. It's negative where the step releases energy. The surface after was relaxed from this path's end, and may not be in its lowest form. It isn't that of the equation as written, since other bonds have changed too (in the surface after the step, N91–H115 parted).", "eV": {"r²SCAN+rVV10": -0.79, "HSE06-D3(BJ)": -0.59, "rev-vdW-DF2": -0.64, "RPBE": -0.12}, "agreement": "The slab's 3 methods with dispersion agree on the sign, and span 0.20 eV, or 25% of r²SCAN+rVV10's value. RPBE, without dispersion, has the same sign as r²SCAN+rVV10.", "zero_point_term_to_add_eV": {"r²SCAN+rVV10": 0.15}}, {"quantity": "reaction energy before anything leaves, with further reactions", "definition": "The energy of the path's end less that of the reactants apart. It isn't that of the equation as written, since other bonds have changed too (in the path's end, N91–H115 parted).", "eV": {"r²SCAN+rVV10": -1.75, "HSE06-D3(BJ)": -1.5, "rev-vdW-DF2": -1.54, "RPBE": -0.66}, "agreement": "The slab's 3 methods with dispersion agree on the sign, and span 0.25 eV, or 14% of r²SCAN+rVV10's value. RPBE, without dispersion, has the same sign as r²SCAN+rVV10.", "zero_point_term_to_add_eV": {"r²SCAN+rVV10": 0.23}}, {"quantity": "desorption energy of what leaves, with further reactions", "definition": "The energy of the products apart less that of the path's end. It includes the surface's relaxation afterwards, and no barrier to it was searched for. It isn't that of the equation as written, since other bonds have changed too (in the surface after the step, N91–H115 parted; in the path's end, N91–H115 parted).", "eV": {"r²SCAN+rVV10": 0.96, "HSE06-D3(BJ)": 0.91, "rev-vdW-DF2": 0.9, "RPBE": 0.54}, "agreement": "The slab's 3 methods with dispersion agree on the sign, and span 0.06 eV, or 6% of r²SCAN+rVV10's value. RPBE, without dispersion, has the same sign as r²SCAN+rVV10.", "zero_point_term_to_add_eV": {"r²SCAN+rVV10": -0.08}}], "notes": ["The first search's path had its top at -1.46 eV from the reactants apart in r²SCAN+rVV10, and a saddle at which none of the step's bonds was clearly changing. So the search was repeated from another seed. This record gives the second path. The first's reaction energy is -0.79 eV.", "No rate is given, since the barrier or the vibrations that were calculated don't support one."], "states": {"about": "All of these are r²SCAN+rVV10's, unless a key names another method. An atom's number is its place in the cell, and a bonded neighbour is any atom within about 1.3 times the sum of the covalent radii, which at a saddle can be a mere contact. Energies count from the surface before the step, with any arriving gas far away. An imaginary wavenumber is from DFT's curvature along a direction that the optimiser's model gave, so its size is roughly a lower limit. Stiff vibrations are the harmonic ones above 1300 cm⁻¹, of the atoms around the reacting bonds alone. A slab's gap and edges are those of the whole thin slab at its k-points, surface states and underside included, so they aren't the material's own. Where a molecule has no bound empty level, its LUMO is a state of its box. The dipole is the whole cell's, and is positive where its positive end is on top. Bader's charges are from VASP's smooth valence density, in basins that critic2 found, and in tests lay up to 0.23 e from those of our DFT code (about 6% of Si's, and 10% of H's). ", "in_order": [{"state": "the surface before the step", "is": "a minimum", "stiff_vibrations_per_cm": [1570, 3288, 3459, 3555], "bonded_neighbours_Å": {"Al85": "N97 1.83, N81 1.89, N91 1.90, N79 1.90", "N91": "H115 1.03, Al74 1.88, Al76 1.88, Al85 1.90"}, "bader_charges_e": {"Al85": 2.42, "N91": -2.08}, "gap_eV": {"r²SCAN+rVV10": 4.14, "HSE06-D3(BJ)": 4.91}, "band_edges_from_the_vacuum_eV": {"r²SCAN+rVV10": {"highest_filled": -5.28, "lowest_empty": -1.14}, "HSE06-D3(BJ)": {"highest_filled": -5.93, "lowest_empty": -1.01}}, "dipole_e_Å": 0.0}, {"state": "the first arriving gas", "is": "a molecule of HF", "lengths_Å": {"F145–H146": 0.92}, "stiff_vibrations_per_cm": [4055], "bonded_neighbours_Å": {"F145": "H146 0.92", "H146": "F145 0.92"}, "bader_charges_e": {"F145": -0.77, "H146": 0.77}, "homo_lumo_gap_eV": {"r²SCAN+rVV10": 9.72, "HSE06-D3(BJ)": 10.73}}, {"state": "the second arriving gas", "is": "a molecule of HF", "lengths_Å": {"F147–H148": 0.92}, "stiff_vibrations_per_cm": [4055], "bonded_neighbours_Å": {"F147": "H148 0.92", "H148": "F147 0.92"}, "bader_charges_e": {"F147": -0.77, "H148": 0.77}, "homo_lumo_gap_eV": {"r²SCAN+rVV10": 9.72, "HSE06-D3(BJ)": 10.73}}, {"state": "the path's start", "is": "a minimum", "energy_eV": -2.23, "lengths_Å": {"Al85–F145": 3.89, "F147–H146": 1.28, "N91–H148": 1.04, "F145–H146": 1.04, "F147–H148": 1.78}, "stiff_vibrations_per_cm": [1370, 1584, 1979, 2872, 3185, 3434, 3508], "bonded_neighbours_Å": {"Al85": "N97 1.83, N81 1.89, N79 1.90, N91 1.91", "N91": "H148 1.04, Al74 1.87, Al76 1.87, Al85 1.91", "F145": "H146 1.04", "H146": "F145 1.04", "F147": "none", "H148": "N91 1.04"}, "bader_charges_e": {"Al85": 2.41, "N91": -2.12, "F145": -0.82, "H146": 0.75, "F147": -0.81, "H148": 0.5, "sum over the atoms from the gas": -0.38}, "gap_eV": {"r²SCAN+rVV10": 4.06, "HSE06-D3(BJ)": 4.8}, "dipole_e_Å": -0.37, "other_bonds_since_the_reactants": "N100–H115 formed, and N91–H115 parted"}, {"state": "the saddle", "is": "a saddle", "energy_eV": -1.66, "lengths_Å": {"Al85–F145": 2.25, "F147–H146": 1.04, "N91–H148": 1.02, "F145–H146": 1.28, "F147–H148": 2.1}, "angles_deg": {"H146–F145–Al85": 102, "F145–H146–F147": 171, "H148–F147–H146": 65, "F147–H148–N91": 157}, "stiff_vibrations_per_cm": [1570, 2084, 3170, 3450, 3479, 3594], "bonded_neighbours_Å": {"Al85": "N97 1.84, N81 1.92, N91 1.93, N79 1.98, F145 2.25", "N91": "H148 1.02, Al74 1.85, Al76 1.88, Al85 1.93", "F145": "Al85 2.25", "H146": "F147 1.04", "F147": "H146 1.04", "H148": "N91 1.02"}, "bader_charges_e": {"Al85": 2.43, "N91": -2.04, "F145": -0.85, "H146": 0.75, "F147": -0.81, "H148": 0.43}, "gap_eV": {"r²SCAN+rVV10": 4.06, "HSE06-D3(BJ)": 4.83}, "dipole_e_Å": -0.05, "other_bonds_since_the_reactants": "N100–H115 formed, and N91–H115 parted"}, {"state": "the path's end", "is": "a minimum", "energy_eV": -1.75, "lengths_Å": {"Al85–F145": 2.05, "F147–H146": 1.0, "N91–H148": 1.02, "F145–H146": 1.35, "F147–H148": 2.37}, "stiff_vibrations_per_cm": [1575, 2619, 3266, 3449, 3487, 3593], "bonded_neighbours_Å": {"Al85": "N97 1.84, N81 1.92, N91 1.95, N79 1.99, F145 2.05", "N91": "H148 1.02, Al74 1.86, Al76 1.89, Al85 1.95", "F145": "Al85 2.05, Al87 2.07", "H146": "F147 1.00", "F147": "H146 1.00", "H148": "N91 1.02"}, "bader_charges_e": {"Al85": 2.44, "N91": -2.02, "F145": -0.88, "H146": 0.77, "F147": -0.82, "H148": 0.4}, "gap_eV": {"r²SCAN+rVV10": 3.93, "HSE06-D3(BJ)": 4.68}, "dipole_e_Å": 0.06, "other_bonds_since_the_reactants": "Al87–F145 and N100–H115 formed, and N91–H115 parted"}, {"state": "the surface after the step", "is": "a minimum", "lengths_Å": {"Al85–F145": 1.94, "N91–H148": 1.02}, "stiff_vibrations_per_cm": [1564, 3399, 3470, 3495, 3594], "bonded_neighbours_Å": {"Al85": "N97 1.85, N81 1.92, N91 1.95, N79 2.03, F145 1.94", "N91": "H148 1.02, Al74 1.86, Al76 1.89, Al85 1.95", "F145": "Al85 1.94, Al87 1.95", "H148": "N91 1.02"}, "bader_charges_e": {"Al85": 2.45, "N91": -2.0, "F145": -0.91, "H148": 0.39}, "gap_eV": {"r²SCAN+rVV10": 3.58, "HSE06-D3(BJ)": 4.28}, "band_edges_from_the_vacuum_eV": {"r²SCAN+rVV10": {"highest_filled": -4.63, "lowest_empty": -1.05}, "HSE06-D3(BJ)": {"highest_filled": -5.29, "lowest_empty": -1.01}}, "dipole_e_Å": 0.33, "other_bonds_since_the_reactants": "Al87–F145 and N100–H115 formed, and N91–H115 parted"}, {"state": "the leaving gas", "is": "a molecule of HF", "lengths_Å": {"F147–H146": 0.92}, "stiff_vibrations_per_cm": [4043], "bonded_neighbours_Å": {"H146": "F147 0.92", "F147": "H146 0.92"}, "bader_charges_e": {"H146": 0.74, "F147": -0.74}, "homo_lumo_gap_eV": {"r²SCAN+rVV10": 9.72, "HSE06-D3(BJ)": 10.72}}]}, "structures": {"about": "Positions in Å of the reacting groups and the atoms that hold them, with the vacuum along +z. The minima and saddles are r²SCAN+rVV10's. The slab is periodic in its plane, so two bonded atoms may be printed a cell apart.", "the path's start": "Al74 -4.69 8.78 16.58; Al76 -1.96 10.24 16.60; N79 -3.24 6.06 16.60; N81 -0.49 7.53 16.59; Al85 -2.12 7.29 17.52; Al87 0.62 8.75 17.53; N91 -3.03 8.95 17.42; N97 -1.77 6.74 19.23; F145 -1.38 10.01 20.20; H146 -2.32 9.58 20.26; F147 -3.52 9.14 20.18; H148 -3.19 9.13 18.43", "the saddle": "Al74 -4.71 8.78 16.55; Al76 -1.95 10.23 16.58; N79 -3.23 6.09 16.62; N81 -0.50 7.54 16.66; Al85 -2.10 7.32 17.69; Al87 0.61 8.75 17.63; N91 -3.07 8.96 17.40; N97 -1.96 6.27 19.20; F145 -1.26 8.73 19.22; H146 -2.27 8.94 19.97; F147 -3.16 9.16 20.45; H148 -3.24 9.26 18.36", "the path's end": "Al74 -4.71 8.78 16.56; Al76 -1.94 10.23 16.58; N79 -3.24 6.09 16.63; N81 -0.49 7.52 16.64; Al85 -2.08 7.31 17.70; Al87 0.56 8.74 17.70; N91 -3.07 8.97 17.43; N97 -2.05 6.27 19.22; F145 -1.06 8.53 18.98; H146 -1.71 9.29 19.89; F147 -2.26 9.89 20.47; H148 -3.21 9.28 18.39"}, "notes_on_the_results": {"doubts": ["At the path's start F147–H148 parted already. No saddle was located for that, and one may lie higher.", "By the path's start, N91–H115 parted too. The equation doesn't show that, and the energies include it."]}, "run_times": ["search for the step's paths with the learned potential PET-MAD and D3(BJ), 2 runs (148 atoms): 3,505 to 7,351 s each on 16 vCPUs (Intel Xeon).", "starts for a second search with the learned potential PET-MAD and D3(BJ), 2 runs (148 atoms): 545 to 707 s each on 8 vCPUs (AMD EPYC, Intel Xeon).", "searches for saddles and their ends with a learned potential, and not DFT, 2 runs (148 atoms): 95 to 101 s each on one shared H100.", "r²SCAN+rVV10 relaxation in VASP, with the learned potential PET-MAD choosing the steps, 10 runs (144 to 146 atoms): 236 to 349 s each on 32 vCPUs (AMD EPYC, Intel Xeon).", "r²SCAN+rVV10 single point in VASP, after a rough start in RPBE, 16 runs (144 to 148 atoms): 183 to 422 s each on 32 vCPUs (AMD EPYC, Intel Xeon).", "r²SCAN+rVV10 relaxation of a molecule in VASP, with the learned potential PET-MAD choosing the steps, 3 runs (2 atoms): 51 to 112 s each on 8 vCPUs (AMD EPYC).", "r²SCAN+rVV10 single point of a molecule in VASP, after a rough start in RPBE, 3 runs (2 atoms): 76 to 129 s each on 8 vCPUs (AMD EPYC).", "r²SCAN+rVV10 search for saddles and their ends in VASP, with the learned potential PET-MAD choosing the steps, 2 runs (148 atoms): 2,928 to 9,278 s each on 32 vCPUs (AMD EPYC).", "search for the lowest product with the learned potential PET-MAD and D3(BJ), 2 runs (146 to 148 atoms): 458 to 565 s each on 16 vCPUs (AMD EPYC, Intel Xeon).", "first guesses at the step's saddles with the learned potential PET-MAD and D3(BJ) (146 atoms): 470 s on 16 vCPUs (AMD EPYC).", "relaxations with a learned potential, and not DFT (146 atoms): 65 s on one shared H100.", "checks of the proposed structures with the learned potential PET-MAD and D3(BJ) (146 atoms): 29 s on 8 vCPUs (AMD EPYC).", "rev-vdW-DF2 single point of a molecule in VASP, after a rough start in RPBE, 3 runs (2 atoms): 30 to 34 s each on 8 vCPUs (AMD EPYC).", "RPBE single point of a molecule in VASP, after a rough start in RPBE, 3 runs (2 atoms): 17 to 24 s each on 8 vCPUs (AMD EPYC).", "HSE06-D3(BJ) single point of a molecule in VASP, after a rough start in RPBE, 3 runs (2 atoms): 30 to 33 s each on 8 vCPUs (AMD EPYC).", "rev-vdW-DF2 single point in VASP, after a rough start in RPBE, 9 runs (144 to 148 atoms): 128 to 179 s each on 16 vCPUs (AMD EPYC, Intel Xeon).", "RPBE single point in VASP, after a rough start in RPBE, 9 runs (144 to 148 atoms): 102 to 278 s each on 16 vCPUs (AMD EPYC, Intel Xeon).", "HSE06-D3(BJ) single point in VASP, after a rough start in RPBE, 9 runs (144 to 148 atoms): 281 to 1,006 s each on 32 vCPUs (AMD EPYC, Intel Xeon).", "r²SCAN+rVV10 force constants by finite differences in VASP, 10 runs (144 to 148 atoms): 3,867 to 9,952 s each on 32 vCPUs (AMD EPYC, Intel Xeon).", "r²SCAN+rVV10 force constants by finite differences in VASP, 3 runs (2 atoms): 235 to 263 s each on 8 vCPUs (AMD EPYC)."]}